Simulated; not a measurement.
{"formula": "Y5W2C7", "space_group": "Cmmm", "property": "relaxed structure and formation energy", "method": {"name": "r²SCAN", "program": "dft", "known_error": "On alloys and other crystals with few anions or none in our tests, it missed measured formation enthalpies by 0.05 eV per atom and volumes by 1.5% on average. Its competing phases and elements may have used any of our builds. Put on one zero, their energies agreed within 0.13 meV per atom in nine of ten, but about one magnetic run in fifty ended in another state."}, "notes": ["A learned potential took the relaxation's first steps, and DFT finished it. No distortion of lower symmetry was looked for, except any that an order of spins or orbitals brings, so the crystal may be unstable against one.", "The values with spin–orbit coupling rest on a further run, with no atom moved. All the others leave it out.", "The hull is built from a list of measured and predicted phases of these elements, in the same method. Most of those were relaxed by a learned potential and then loosely by DFT, which in a few left the potential's cell as it was.", "In our tests the cohesive energies of 22 transition metals missed by 0.4 eV per atom on average, and a compound carries its elements' errors in proportion.", "The states at the Fermi level are averaged over about 0.1 eV.", "A label such as Y1 counts that element's sites, in the structure's order.", "The formation energy is relative to hcp Y (ferromagnetic in r²SCAN, unlike the real metal; the moments lower that metal by about 40 meV per Y atom), bcc W and graphite.", "Our list of phases has no other structure of this formula, so none was compared."], "structure": {"cell": {"a": 8.063, "b": 14.81, "c": 3.414}, "sites": [["Y", "2a", 0, 0, 0], ["Y", "8q", 0.2019, 0.3709, 0.5], ["W", "4i", 0, 0.2131, 0], ["C", "2b", 0.5, 0, 0], ["C", "4e", 0.25, 0.25, 0], ["C", "4g", 0.333, 0, 0], ["C", "4j", 0, 0.1259, 0.5]], "relaxed_in": "r²SCAN", "before_relaxation": {"source": "a guess, made by putting other elements into another crystal's structure, and relaxing or resizing it with learned potentials", "space_group": "Cmmm", "cell": {"a": 8.103, "b": 14.735, "c": 3.439}, "sites": [["Y", "2a", 0, 0, 0], ["Y", "8q", 0.2038, 0.3696, 0.5], ["W", "4i", 0, 0.2124, 0], ["C", "2b", 0.5, 0, 0], ["C", "4e", 0.25, 0.25, 0], ["C", "4g", 0.3332, 0, 0], ["C", "4j", 0, 0.1281, 0.5]]}}, "values": {"formation_energy_eV_per_atom": -0.481, "energy_above_hull_meV_per_atom": 0, "cohesive_energy_eV_per_atom": 6.9, "band_gap_eV": 0.0, "states_at_fermi_level_per_eV_per_atom": 0.17, "unenhanced_sommerfeld_coefficient_mJ_per_K2_per_mol_of_atoms": 0.4, "density_g_per_cm3": 7.3, "volume_Å3_per_atom": 14.56, "magnetic_order": "none", "formation_energy_with_spin_orbit_eV_per_atom": -0.475, "band_gap_with_spin_orbit_eV": 0.0, "states_at_fermi_level_with_spin_orbit_per_eV_per_atom": 0.18, "dimensions_of_bonding": 3, "is_polar": false, "nearest_neighbours_Å": {"C–C": 1.35, "W–C": 2.09, "Y–C": 2.4}, "neighbours": {"Y1": "6 C (4 at 2.53 and 2 at 2.69 Å), 2 W at 3.16 Å and 10 Y (2 at 3.41 and 8 at 3.51 Å) [YC₆ octahedron, angles 85 to 95°]", "Y2": "5 C (1 at 2.40, 2 at 2.50 and 2 at 2.58 Å), 4 W (2 at 3.20 and 2 at 3.32 Å) and 6 Y at 3.25 to 3.66 Å [2 more C at 3.04 Å]", "W": "4 C (2 at 2.09 and 2 at 2.14 Å), 9 Y (1 at 3.16, 4 at 3.20 and 4 at 3.32 Å) and 2 W at 3.41 Å", "C1": "2 C at 1.35 Å (180° apart)", "C2": "2 W at 2.09 Å (180° apart) and 4 Y at 2.50 Å", "C3": "1 C at 1.35 Å and 5 Y (4 at 2.58 and 1 at 2.69 Å)", "C4": "2 W at 2.14 Å (106° apart) and 4 Y (2 at 2.40 and 2 at 2.53 Å)"}, "lowest_mixture_of_other_formulas": [{"formula": "Y3C4", "space_group": "P4/mnc", "share_of_atoms": 0.5, "formation_energy_eV_per_atom": -0.475, "structure_is_from": "the Materials Project"}, {"formula": "Y2W2C3", "space_group": "C2/m", "share_of_atoms": 0.5, "formation_energy_eV_per_atom": -0.426, "structure_is_from": "OQMD"}], "energy_above_that_mixture_meV_per_atom": -30}, "notes_on_the_results": {"notes": ["Through its 6 C, Y1 shares edges with 10 Y and 2 W, and corners with 4 W. Through its 5 C, Y2 shares edges with 6 Y and 2 W, and corners with 5 Y (Y–C–Y 167 to 180°) and 2 W. Through its 4 C, W shares edges with 5 Y, and corners with 6 Y and 4 W (W–C–W 106 to 180°).", "The relaxed crystal is itself among the listed phases, one built by analogy with a form of Er₅Re₂C₇.", "No lower state came from starting with parallel or opposed spins."]}, "run_times": {"relaxation_and_ground_state": ["The learned potential PET-MAD, first guess at the structure, which DFT may not use (14 atoms): 18 s on 4 vCPUs (AMD EPYC).", "r²SCAN single point, 8 runs (14 atoms): from 10 s (168 k-points, light settings) to 36 s (168 k-points, spin-polarised, light settings) on 4 vCPUs (AMD EPYC), summing to 2.5 min.", "r²SCAN single point, 5 runs: from 10 s (14 atoms, 432 k-points) to 19 s (28 atoms, 96 k-points, spin-polarised, light settings) on 16 vCPUs (AMD EPYC), summing to 69 s.", "r²SCAN relaxation (14 atoms, 192 k-points, 6 steps): 11 s on 16 vCPUs (AMD EPYC).", "r²SCAN single point with band energies (14 atoms, 216 k-points, bands at 187 k-points): 10 s on 16 vCPUs (AMD EPYC).", "r²SCAN single point with density of states (14 atoms, 84 k-points, 672-point k-mesh for the density of states): 11 s on 16 vCPUs (AMD EPYC).", "r²SCAN+SOC single point with density of states (14 atoms, 84 k-points, 672-point k-mesh for the density of states): 24 s on 16 vCPUs (AMD EPYC).", "Together these used 45 vCPU-minutes."]}}